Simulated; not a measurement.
{"formula": "YBi3O4Cl4", "space_group": "Pmm2", "property": "Bader charges", "method": {"name": "r²SCAN+rVV10, with Bader's analysis of the density", "program": "our DFT code", "known_error": "In our tests on over 100 crystals, our DFT code's and VASP's mean charges of an element differed by 0.01 e in the median, and by about 0.3 e at most, in perchlorates, where our DFT code's match a calculation with all the electrons."}, "notes": ["Sites are numbered by element in the order of the structure's list, and are given only where an element's atoms differ by 0.05 e or more.", "A Bader charge is not an oxidation state: in a salt it's usually smaller, and in an alloy it also counts how the atoms share the space.", "Our own script averages the atoms' charges, and gives any maximum of the density on a bond between two like atoms of a non-metal or metalloid to those atoms.", "The values leave out spin–orbit coupling.", "The remaining notes are on the crystal's structure and ground state.", "Without spin–orbit coupling, a wide gap in r²SCAN+rVV10 of an oxide of Bi is typically within about 10% of the measured edge of absorption.", "With spin–orbit coupling a gap in r²SCAN+rVV10 is usually too narrow, so it needn't be nearer the real one than the gap without."], "caution": "The crystal's structure or ground state is in some doubt; see the notes after the results.", "values": {"mean_charges_e": {"Y": 2.24, "Bi": 1.94, "O": -1.28, "Cl": -0.73}, "charges_of_unlike_sites_e": {"O1": -1.32, "O2": -1.24, "O3": -1.28}, "mean_basin_volumes_Å3": {"Y": 13.0, "Bi": 18.2, "O": 11.8, "Cl": 26.1}}, "structure": {"cell": {"a": 3.849, "b": 7.765, "c": 7.338}, "sites": [["Y", "1a", 0, 0, 0], ["Bi", "1b", 0, 0.5, -0.003], ["Bi", "2h", 0.5, 0.2464, 0.663], ["O", "1c", 0.5, 0, 0.8292], ["O", "1d", 0.5, 0.5, 0.8341], ["O", "2g", 0, 0.2525, 0.834], ["Cl", "1a", 0, 0, 0.4747], ["Cl", "1b", 0, 0.5, 0.4726], ["Cl", "2h", 0.5, 0.2244, 0.1757]], "relaxed_in": "r²SCAN+rVV10", "starting_structure": "a calculated one, made by putting other elements into a structure from the Materials Project or the Crystallography Open Database and relaxing it with the learned potential PET-OMat"}, "ground_state": {"method": "r²SCAN+rVV10", "program": "our DFT code", "energy_above_hull_meV_per_atom": 1, "magnetic_order": "none"}, "notes_on_the_results": {"notes": ["The remaining notes are on the crystal's structure and ground state.", "The crystal's strongest bonds, judged by their lengths, formed layers before its relaxation, and now form a three-dimensional network."]}, "run_times": {"this_property": ["Our DFT code, r²SCAN+rVV10 single point with Bader charges (12 atoms, 200 k-points): 46 s on 4 vCPUs (Intel Xeon)."]}}